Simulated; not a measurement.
{"formula": "La5AuTe4", "space_group": "I4/m", "property": "relaxed structure and formation energy", "method": {"name": "r²SCAN+rVV10", "program": "dft", "known_error": "On compounds with a large volume per atom in our tests, it missed measured formation enthalpies by 0.06 eV per atom and volumes by 1.7% on average. Its competing phases and elements may have used one too. Put on one zero, their energies agreed within 0.13 meV per atom in nine of ten, but about one magnetic run in fifty ended in another state."}, "notes": ["A learned potential took the relaxation's first steps, and DFT finished it. No distortion of lower symmetry was looked for, except any that an order of spins or orbitals brings, so the crystal may be unstable against one.", "The values with spin–orbit coupling rest on a further run, with no atom moved. All the others leave it out.", "The hull is built from a list of measured and predicted phases of these elements, in the same method. Most of those were relaxed by a learned potential and then loosely by DFT, which in a few left the potential's cell as it was.", "In our tests the cohesive energies of 22 transition metals missed by 0.4 eV per atom on average, and a compound carries its elements' errors in proportion.", "The states at the Fermi level are averaged over about 0.1 eV.", "A label such as La1 counts that element's sites, in the structure's order.", "The formation energy is relative to double hcp La, fcc Au and trigonal Te.", "Our list of phases has no other structure of this formula, so none was compared."], "structure": {"cell": {"a": 10.124, "c": 6.449}, "sites": [["La", "2a", 0, 0, 0], ["La", "8h", 0.2134, 0.4017, 0], ["Au", "2b", 0, 0, 0.5], ["Te", "8h", 0.0932, 0.696, 0]], "relaxed_in": "r²SCAN+rVV10", "before_relaxation": {"source": "a calculated one from the Alexandria database", "space_group": "I4/m", "cell": {"a": 10.15, "c": 6.469}, "sites": [["La", "2a", 0, 0, 0], ["La", "8h", 0.2101, 0.4005, 0], ["Au", "2b", 0, 0, 0.5], ["Te", "8h", 0.0943, 0.6965, 0]]}}, "values": {"formation_energy_eV_per_atom": -1.639, "energy_above_hull_meV_per_atom": 8, "cohesive_energy_eV_per_atom": 5.14, "band_gap_eV": 0.0, "states_at_fermi_level_per_eV_per_atom": 0.41, "unenhanced_sommerfeld_coefficient_mJ_per_K2_per_mol_of_atoms": 0.97, "density_g_per_cm3": 7.04, "volume_Å3_per_atom": 33.05, "magnetic_order": "none", "formation_energy_with_spin_orbit_eV_per_atom": -1.642, "band_gap_with_spin_orbit_eV": 0.0, "states_at_fermi_level_with_spin_orbit_per_eV_per_atom": 0.43, "dimensions_of_bonding": 3, "is_polar": false, "nearest_neighbours_Å": {"La–Au": 3.07, "La–Te": 3.22}, "neighbours": {"La1": "4 Te at 3.22 Å and 2 Au at 3.22 Å", "La2": "1 Au at 3.07 Å and 5 Te at 3.22 to 3.26 Å", "Au": "6 La (4 at 3.07 and 2 at 3.22 Å) [octahedron]", "Te": "6 La at 3.22 to 3.26 Å"}, "lowest_mixture_of_other_formulas": [{"formula": "LaTe", "space_group": "Fm-3m", "share_of_atoms": 0.8, "formation_energy_eV_per_atom": -1.842, "structure_is_from": "the Materials Project"}, {"formula": "LaAu", "space_group": "Cmcm", "share_of_atoms": 0.2, "formation_energy_eV_per_atom": -0.87, "structure_is_from": "the Materials Project"}], "energy_above_that_mixture_meV_per_atom": 8}, "notes_on_the_results": {"notes": ["Through its 4 Te, La1 shares edges with 4 La, and corners with 12 La (La–Te–La 87 to 175°). Through its 5 Te, La2 shares edges with 8 La, and corners with 9 La (La–Te–La 84 to 179°). That count leaves out Au.", "The relaxed crystal is itself among the listed phases, one from Alexandria.", "No lower state came from starting with parallel spins."]}, "run_times": {"relaxation_and_ground_state": ["The learned potential PET-MAD, first guess at the structure, which DFT may not use (10 atoms): 13 s on 4 vCPUs (AMD EPYC).", "r²SCAN+rVV10 single point, 5 runs (10 atoms): from 9 s (96 k-points, light settings) to 22 s (256 k-points) on 4 vCPUs, summing to 77 s.", "r²SCAN+rVV10 relaxation (10 atoms, 108 k-points, 5 steps): 21 s on 4 vCPUs (AMD EPYC 9R45).", "r²SCAN+rVV10 single point with band energies (10 atoms, 160 k-points, bands at 107 k-points): 29 s on 4 vCPUs (AMD EPYC 9R45).", "r²SCAN+rVV10 single point with density of states (10 atoms, 81 k-points, 648-point k-mesh for the density of states): 21 s on 4 vCPUs (Intel Xeon 6975P-C).", "r²SCAN+rVV10+SOC single point with density of states (10 atoms, 81 k-points, 648-point k-mesh for the density of states): 43 s on 16 vCPUs (AMD EPYC).", "Together these used 22 vCPU-minutes."]}}